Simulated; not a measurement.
{"formula": "BiInS3", "space_group": "Ama2", "property": "dielectric response", "method": {"name": "r²SCAN perturbation theory for the field, and r²SCAN+rVV10 finite displacements for the vibrations, at 0 K", "program": "dft", "known_error": "In our tests of r²SCAN on salts of Pb or Bi, without spin–orbit coupling, the static permittivity was typically 17% from the measured one and up to 68% (12 crystals), and no electronic permittivity under 10 was compared with a measurement."}, "notes": ["r²SCAN can greatly overstate the polar distortion of a salt of Pb or Bi, and the frequencies and the static permittivity may then be well off.", "The indices and the reflectance, at normal incidence, hold well below the gap and above the vibrations, and the polarisability is by Clausius and Mossotti's relation. A single permittivity is a mean over directions, and the single index and the reflectance follow from the mean electronic permittivity. The principal indices are listed lowest first, and the birefringence is their spread.", "Tensors have x along a and y in the plane of a and b, and a Born tensor is that of the atom at its site's listed position, with a row for each direction of the field. An element's sites are numbered in the structure's order.", "The listed frequencies are harmonic, at Γ and transverse, with each degenerate set given once. Stability away from Γ wasn't calculated."], "caution": "Some of these results are doubtful; see the notes after them.", "structure": {"cell": {"a": 3.812, "b": 19.267, "c": 6.848}, "sites": [["Bi", "4b", 0.25, 0.1553, 0], ["In", "4b", 0.25, 0.3554, 0.0147], ["S", "4b", 0.25, 0.0829, 0.3372], ["S", "4b", 0.25, 0.2345, 0.6322], ["S", "4b", 0.25, 0.4224, 0.3378]], "relaxed_in": "r²SCAN+rVV10", "starting_structure": "a calculated one from the Alexandria database"}, "values": {"static_permittivity": 21.4, "electronic_permittivity": 8.02, "ionic_permittivity": 13.4, "refractive_index": 2.83, "principal_refractive_indices": [2.518, 2.906, 3.047], "birefringence": 0.529, "reflectance_below_the_gap": 0.229, "electronic_polarisability_Å3_per_formula_unit": 21.0, "static_permittivity_tensor": [[31.1, 0, 0], [0, 8.18, 0], [0, 0, 24.9]], "electronic_permittivity_tensor": [[9.29, 0, 0], [0, 6.34, 0], [0, 0, 8.44]], "born_charges_e": [{"site": "Bi", "mean": 4.07, "tensor": [[5.05, 0, 0], [0, 2.36, -0.26], [0, -0.25, 4.81]]}, {"site": "In", "mean": 3.27, "tensor": [[4.11, 0, 0], [0, 1.79, -0.37], [0, -0.52, 3.9]]}, {"site": "S1", "mean": -2.13, "tensor": [[-1.97, 0, 0], [0, -0.95, 0.28], [0, 0.36, -3.46]]}, {"site": "S2", "mean": -2.88, "tensor": [[-3.57, 0, 0], [0, -2.23, 0.29], [0, 0.9, -2.83]]}, {"site": "S3", "mean": -2.34, "tensor": [[-3.62, 0, 0], [0, -0.98, 0.35], [0, 0.32, -2.42]]}], "infrared_active_frequencies_cm-1": [19, 36, 67, 74, 84, 100, 112, 120, 146, 181, 202, 213, 228, 233, 236, 249, 253, 259, 277, 279, 288, 298], "permittivity_that_each_adds": [0.05, 0.1, 0.09, 0.0, 0.11, 0.0, 0.27, 5.5, 3.78, 0.01, 0.82, 1.57, 0.0, 0.1, 0.3, 0.02, 0.5, 0.06, 0.01, 0.03, 0.02, 0.0], "other_optical_frequencies_cm-1": [42, 62, 151, 227, 236], "highest_polar_longitudinal_frequency_cm-1": 299}, "ground_state": {"method": "r²SCAN+rVV10", "program": "dft", "energy_above_hull_meV_per_atom": 69, "magnetic_order": "none"}, "notes_on_the_results": {"notes": ["Light that passes straight through the layers has indices of 2.906 and 3.047, which differ by 0.141.", "For a field straight across the layers the static permittivity is 8.18. Of the 13.4 that the ions add to the mean permittivity, 5.50 comes from the vibration at 120 cm⁻¹ (kinetic energy 88% S and 12% Bi), 3.78 from that at 146 cm⁻¹ (74% S and 24% In) and 1.57 from that at 213 cm⁻¹ (85% S and 12% In). The lowest vibration that adds 0.1 or more is at 36 cm⁻¹ (51% In, 33% Bi and 16% S), and adds 0.10. The polar vibrations' mean frequency, weighted by what each adds and taken over inverse squares, is 131 cm⁻¹. That leaves out those under 36 cm⁻¹, which together add only 0.05.", "The lowest optical vibration's kinetic energy is 44% Bi, 40% In and 17% S, and the highest one's 87% S.", "The lowest frequency is too near zero to tell whether the crystal would distort, since for such a vibration a real one under 20 cm⁻¹ can't be told from an imaginary one.", "In this method a strain lowers the structure's energy, so it is mechanically unstable, and these values are for it undistorted.", "With so narrow a gap the electronic permittivity can be far off.", "The remaining notes are on the crystal's structure and ground state.", "The crystal lies 69 meV per atom above another structure of this formula, one built by analogy with a form of InSbS₃, in space group Pnma.", "Spin–orbit coupling narrows the gap in r²SCAN+rVV10 little, if at all. In our tests on such compounds of Pb, Bi or Po, that gap was typically 20 to 30% narrower than HSE06's, which may itself be too wide."]}, "run_times": {"this_property": ["r²SCAN+rVV10 finite-difference Γ-point phonons with their ground state (10 atoms, 60 k-points): 53 s on 16 vCPUs (AMD EPYC).", "r²SCAN DFPT permittivity and Born charges with their ground state (10 atoms, 60 k-points, further k-points of its own for the field's response): 34 s on 16 vCPUs (AMD EPYC).", "Together these used 23 vCPU-minutes."]}}